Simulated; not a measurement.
{"material": "amorphous SiO₂/largely crystalline HfO₂ with an oxide layer of Ce", "family": "dipole layers between amorphous silica and largely crystalline hafnia", "design": {"dopant": "Ce", "codopant": null, "share": 50}, "added_cations_1e14_per_cm2": {"Ce": 7.26}, "method": "Learned potentials made this structure. NEP89 quenched the two films, and PET-MAD relaxed them, and then, with every mass set to 25 u, melted the middle of the stack at 5000 K, held it at 3200 K for 4.5 ps, cooled it to 1400 K in 9 ps and then to 100 K, and relaxed it. r²SCAN at 500 eV (PAW, Γ point, dipole correction) then relaxed it for up to 12 steps, towards 0.12 eV/Å. Atoms tagged 0 stayed where the potentials put them, and those tagged 2 moved as one body. The undoped stacks' and crystalline oxides' values were calculated beforehand in the DFT code, with the same PAW files. A threshold shift is the vacuum step of a blank, which is the same stack with a layer of HfO₂, less this stack's.", "check_against_measurements": "This method missed its check: for six elements, differences between mean shifts were 0.32 V off, where 0.25 was allowed and predicting no change gives 0.44. That supports a large change's direction, and not its size. The other quantities are unchecked. No measured shift was compared for Ce.", "limits": "There is no silicon channel, gate metal or fixed charge, and the layer was put at the interface by hand. The potentials have no explicit long-range electrostatics. PET-MAD's energies favour large dipoles more than r²SCAN's do, so it probably exaggerates differences between layers. The slab's free faces can set its gap. The melt's height is fixed by an assumed volume for each oxide, which the added thickness mostly repeats.", "note": "This is one small glass. Its step scatters from glass to glass by 0.6 to 1.2 V, depending on the layer, so only the mean of many is a prediction. A state's shares are as the DFT code divides it among the atoms, and another division would give other shares.", "zero_of_the_shifts": "The blank only adds HfO₂ to HfO₂, which should shift nothing, yet its vacuum step lies 0.26 ± 0.05 V from that of the stack with no layer, for an unknown cause. So the zero of these shifts is unsure by about that much, and those from the blank were mostly more negative than the measured ones.", "threshold_shift_of_all_cells_V": {"mean": -0.481, "standard_error": 0.057, "cells": 124, "mean_from_the_stack_with_no_layer": -0.22}, "r2SCAN": {"vacuum_step_hafnia_less_silica_eV": 0.101, "slab_gap_eV": 0.566, "highest_filled_state_shares": {"O": 0.93, "Si": 0.0, "Hf": 0.04, "Ce": 0.02}, "lowest_empty_state_shares": {"O": 0.03, "Si": 0.0, "Hf": 0.0, "Ce": 0.97}, "threshold_shift_V": -0.555, "largest_force_left_eV_per_angstrom": 0.087, "dopants": {"Ce": {"effective_coordination_number": 4.96, "oxygen_bond_angstrom": 2.239, "share_of_its_oxygens_on_Si": 0.45, "share_of_its_oxygens_on_Hf": 0.45}}, "Si_O_Si_bridges": 40, "oxygens_on_one_Si": 16, "O_O_bonds": 0}, "structure_from_the_learned_potentials": {"cell_angstrom": [10.5, 10.5, 30.0], "elements": "O O Si Si Si O O O Si O O Si O O Si O Si O Si Si O O O O O Si O Si O O O O Si O Si Si O O Si O O O O Si O O O O O O Si O O Si O O O O O O Si O Si O Si Si O O O Si Si O O O O O O O Hf O O Hf O Hf O Hf Hf O Hf O Hf Hf O O Hf O O O Hf O O O O O O Hf O O Hf O O Hf O O Hf O Hf O Hf O Hf Hf Hf O Hf O Hf O O O Hf O O O O O O O O O Hf O O Hf Ce O O O O Ce O O O O Ce O O Ce O O Ce O O O Ce Ce O Ce", "tags": "111000111001100110111010000111100000001000100111101011110011111010111000221111211121221112211211222122211221112111112111122122111212121122111112111111111111111111111111", "positions_angstrom": [[3.299, 9.696, 9.756], [1.237, 0.459, 10.776], [0.82, 6.795, 11.143], [5.177, 0.056, 7.038], [10.236, 8.836, 7.424], [8.065, 0.122, 8.737], [5.03, 2.246, 12.648], [3.185, 0.511, 12.999], [8.771, 1.231, 12.454], [1.141, 4.42, 7.818], [4.697, 5.555, 5.857], [4.322, 5.512, 15.937], [9.208, 0.606, 11.009], [2.021, 5.082, 5.453], [1.091, 3.98, 6.251], [0.94, 8.369, 11.369], [10.312, 8.277, 15.516], [6.965, 6.523, 7.001], [9.021, 9.966, 9.881], [4.821, 4.551, 9.641], [1.207, 6.359, 9.628], [5.476, 10.496, 8.601], [8.033, 6.695, 9.393], [4.266, 1.364, 6.639], [8.49, 2.088, 7.008], [3.159, 6.142, 5.983], [2.283, 10.496, 5.668], [4.915, 9.732, 9.914], [1.671, 5.918, 12.2], [9.462, 4.227, 14.285], [5.469, 8.242, 10.163], [9.384, 10.019, 6.628], [2.674, 8.983, 6.181], [4.204, 9.258, 6.759], [2.622, 1.268, 6.651], [8.585, 3.684, 6.665], [8.774, 4.814, 7.845], [2.877, 6.382, 7.57], [4.175, 1.085, 11.871], [6.706, 0.15, 6.432], [2.934, 7.616, 5.299], [1.292, 8.655, 7.013], [4.557, 4.106, 15.19], [8.154, 0.487, 7.159], [1.854, 2.555, 6.073], [8.413, 8.793, 10.806], [3.199, 4.494, 9.398], [0.961, 4.504, 15.972], [4.874, 5.802, 10.674], [9.471, 7.399, 7.231], [6.281, 3.162, 11.987], [7.084, 4.106, 6.074], [7.053, 6.873, 11.787], [2.446, 0.608, 9.763], [5.283, 0.04, 11.281], [0.12, 9.838, 15.124], [10.009, 3.853, 5.818], [5.543, 4.683, 8.221], [9.353, 2.153, 16.134], [9.71, 6.448, 11.403], [8.357, 7.193, 10.888], [10.226, 1.602, 13.15], [3.796, 7.894, 13.978], [2.164, 1.002, 8.211], [5.524, 7.125, 11.333], [2.068, 5.464, 8.634], [2.506, 1.562, 15.964], [3.441, 1.688, 10.532], [8.106, 0.226, 13.521], [8.352, 6.4, 7.863], [6.032, 5.204, 6.747], [10.206, 9.215, 9.005], [9.42, 3.407, 23.056], [1.914, 10.268, 22.437], [7.707, 9.183, 20.985], [4.843, 1.766, 20.995], [4.701, 1.1, 17.594], [6.607, 1.964, 15.31], [3.356, 8.668, 22.886], [2.295, 10.235, 19.246], [7.823, 4.388, 21.21], [3.587, 8.671, 19.236], [9.998, 8.752, 24.701], [5.979, 3.812, 21.93], [1.944, 1.673, 24.362], [3.125, 1.631, 22.699], [3.811, 5.188, 19.34], [4.988, 5.686, 21.871], [1.195, 5.785, 17.548], [4.174, 3.45, 22.852], [8.731, 1.489, 22.851], [0.744, 0.136, 20.702], [2.708, 8.278, 21.027], [6.855, 4.824, 23.597], [6.049, 0.146, 21.742], [2.29, 6.879, 18.978], [9.81, 7.102, 22.815], [7.257, 7.814, 24.627], [5.982, 6.688, 23.676], [6.508, 9.999, 16.084], [9.925, 10.243, 22.561], [1.549, 3.624, 22.563], [2.025, 8.719, 24.516], [6.844, 2.128, 22.613], [5.71, 6.281, 16.221], [0.671, 6.994, 24.276], [1.768, 6.883, 22.577], [3.825, 3.175, 18.809], [6.386, 7.75, 20.566], [2.513, 5.117, 20.848], [1.937, 5.099, 24.585], [5.593, 2.14, 19.108], [9.866, 7.564, 14.111], [1.488, 4.125, 18.764], [8.897, 8.334, 18.683], [5.818, 4.206, 19.719], [8.764, 5.311, 22.817], [7.93, 6.676, 19.648], [8.798, 1.644, 19.049], [7.719, 2.451, 12.074], [0.971, 6.98, 20.593], [3.068, 5.244, 22.877], [0.556, 3.456, 24.257], [4.024, 8.808, 17.297], [8.427, 8.611, 23.222], [9.94, 1.491, 24.544], [5.763, 8.25, 16.75], [10.377, 5.324, 21.164], [7.141, 1.167, 20.109], [7.424, 10.404, 23.22], [0.683, 3.575, 20.553], [9.961, 5.282, 24.597], [3.387, 5.455, 17.251], [5.441, 8.459, 22.439], [7.449, 6.931, 22.23], [10.469, 8.766, 20.161], [3.986, 6.835, 23.937], [4.352, 0.092, 23.124], [0.936, 7.219, 16.057], [8.175, 5.096, 17.115], [7.861, 4.744, 19.179], [9.747, 1.656, 21.006], [4.784, 8.836, 14.786], [0.732, 10.341, 24.15], [7.643, 3.807, 15.728], [3.527, 6.39, 14.724], [7.293, 2.775, 18.074], [4.541, 7.336, 12.603], [0.393, 1.366, 18.897], [3.817, 4.596, 13.072], [4.873, 6.916, 19.347], [9.48, 3.605, 19.276], [2.003, 1.85, 20.898], [5.12, 9.516, 20.183], [0.416, 5.707, 14.101], [5.664, 3.412, 10.467], [10.285, 6.675, 18.644], [1.147, 9.965, 12.707], [2.336, 8.46, 13.701], [8.843, 10.385, 18.099], [4.732, 0.842, 15.484], [2.066, 3.723, 13.619], [9.071, 8.329, 16.58], [6.082, 4.47, 12.885], [0.699, 2.533, 14.969], [8.433, 0.201, 15.712], [6.881, 8.428, 18.367], [2.38, 1.71, 18.2]]}, "structure_after_r2SCAN": {"cell_angstrom": [10.5, 10.5, 30.0], "elements": "O O Si Si Si O O O Si O O Si O O Si O Si O Si Si O O O O O Si O Si O O O O Si O Si Si O O Si O O O O Si O O O O O O Si O O Si O O O O O O Si O Si O Si Si O O O Si Si O O O O O O O Hf O O Hf O Hf O Hf Hf O Hf O Hf Hf O O Hf O O O Hf O O O O O O Hf O O Hf O O Hf O O Hf O Hf O Hf O Hf Hf Hf O Hf O Hf O O O Hf O O O O O O O O O Hf O O Hf Ce O O O O Ce O O O O Ce O O Ce O O Ce O O O Ce Ce O Ce", "tags": "111000111001100110111010000111100000001000100111101011110011111010111000221111211121221112211211222122211221112111112111122122111212121122111112111111111111111111111111", "positions_angstrom": [[3.281, 9.752, 9.802], [1.156, 0.561, 10.715], [0.823, 6.899, 11.086], [5.177, 0.056, 7.038], [10.236, 8.836, 7.424], [8.065, 0.122, 8.737], [4.927, 2.369, 12.655], [3.08, 0.659, 13.007], [8.658, 1.405, 12.362], [1.141, 4.42, 7.818], [4.697, 5.555, 5.857], [4.107, 5.803, 15.877], [9.146, 0.681, 10.982], [2.021, 5.082, 5.453], [1.091, 3.98, 6.251], [0.892, 8.47, 11.304], [10.117, 8.776, 15.306], [6.965, 6.523, 7.001], [9.032, 9.997, 9.879], [4.795, 4.624, 9.626], [1.186, 6.386, 9.593], [5.476, 10.496, 8.601], [8.051, 6.715, 9.397], [4.266, 1.364, 6.639], [8.49, 2.088, 7.008], [3.159, 6.142, 5.983], [2.283, 10.496, 5.668], [4.9, 9.808, 9.944], [1.675, 6.066, 12.181], [9.313, 4.578, 14.136], [5.522, 8.347, 10.164], [9.384, 10.019, 6.628], [2.674, 8.983, 6.181], [4.204, 9.258, 6.759], [2.622, 1.268, 6.651], [8.585, 3.684, 6.665], [8.774, 4.814, 7.845], [2.877, 6.382, 7.57], [4.101, 1.18, 11.888], [6.706, 0.15, 6.432], [2.934, 7.616, 5.299], [1.292, 8.655, 7.013], [4.336, 4.347, 15.225], [8.154, 0.487, 7.159], [1.854, 2.555, 6.073], [8.425, 8.837, 10.819], [3.176, 4.523, 9.425], [0.807, 4.992, 15.806], [4.87, 5.919, 10.582], [9.471, 7.399, 7.231], [6.173, 3.293, 12.018], [7.084, 4.106, 6.074], [7.042, 6.911, 11.781], [2.417, 0.655, 9.766], [5.223, 0.139, 11.313], [0.04, 10.296, 14.914], [10.009, 3.853, 5.818], [5.543, 4.683, 8.221], [9.041, 2.644, 16.129], [9.72, 6.517, 11.421], [8.353, 7.24, 10.888], [10.059, 1.86, 13.073], [3.701, 8.012, 13.839], [2.164, 1.002, 8.211], [5.523, 7.202, 11.298], [2.068, 5.464, 8.634], [2.142, 2.058, 15.9], [3.388, 1.754, 10.527], [7.93, 0.434, 13.415], [8.352, 6.4, 7.863], [6.032, 5.204, 6.747], [10.206, 9.215, 9.005], [9.203, 4.247, 22.769], [1.698, 11.108, 22.15], [7.517, 9.936, 20.697], [4.574, 2.519, 20.755], [4.372, 1.875, 17.502], [6.416, 2.301, 15.242], [3.14, 9.508, 22.598], [2.095, 11.089, 19.081], [7.629, 5.192, 20.935], [3.313, 9.548, 18.942], [9.782, 9.592, 24.413], [5.812, 4.641, 21.684], [1.728, 2.513, 24.075], [2.909, 2.472, 22.412], [3.728, 6.048, 19.256], [4.734, 6.556, 21.362], [1.001, 6.368, 17.387], [3.957, 4.29, 22.564], [8.515, 2.329, 22.564], [0.469, 0.917, 20.442], [2.585, 9.035, 20.734], [6.639, 5.664, 23.309], [5.815, 0.941, 21.468], [2.105, 7.667, 18.66], [9.594, 7.942, 22.528], [7.041, 8.655, 24.34], [5.765, 7.528, 23.388], [6.16, 10.357, 15.919], [9.708, 11.083, 22.273], [1.333, 4.464, 22.275], [1.809, 9.56, 24.228], [6.619, 2.947, 22.299], [5.488, 6.556, 16.206], [0.454, 7.834, 23.988], [1.552, 7.723, 22.29], [3.591, 4.043, 18.75], [6.162, 8.56, 20.262], [2.271, 6.026, 20.581], [1.721, 5.939, 24.298], [5.334, 2.944, 18.908], [9.688, 8.053, 13.901], [1.128, 4.742, 18.61], [8.731, 8.999, 18.488], [5.659, 5.0, 19.47], [8.548, 6.151, 22.53], [7.703, 7.405, 19.395], [8.542, 2.37, 18.668], [7.63, 2.635, 11.982], [0.81, 7.721, 20.323], [2.852, 6.084, 22.589], [0.34, 4.296, 23.969], [3.824, 9.751, 16.975], [8.211, 9.451, 22.935], [9.724, 2.331, 24.257], [5.429, 8.592, 16.742], [10.137, 6.126, 20.927], [6.909, 1.942, 19.807], [7.208, 11.245, 22.933], [0.273, 4.299, 20.396], [9.744, 6.122, 24.31], [3.128, 6.005, 17.135], [5.225, 9.299, 22.151], [7.207, 7.748, 21.949], [10.306, 9.526, 19.88], [3.77, 7.675, 23.65], [4.136, 0.932, 22.836], [0.71, 7.686, 15.831], [8.045, 5.699, 16.773], [7.64, 5.499, 18.865], [9.484, 2.474, 20.711], [4.7, 8.84, 14.724], [0.516, 11.181, 23.863], [7.345, 4.28, 15.543], [3.341, 6.534, 14.57], [6.987, 3.538, 17.777], [4.476, 7.44, 12.501], [0.095, 1.997, 18.609], [3.63, 4.706, 13.052], [4.716, 7.802, 18.758], [9.187, 4.314, 18.99], [1.694, 2.68, 20.622], [4.909, 10.294, 19.865], [0.204, 6.13, 13.997], [5.581, 3.507, 10.501], [10.102, 7.337, 18.443], [0.996, 10.12, 12.665], [2.262, 8.632, 13.574], [8.555, 11.019, 17.844], [4.434, 1.105, 15.546], [1.95, 3.827, 13.514], [8.906, 8.908, 16.381], [5.964, 4.589, 12.945], [0.39, 2.898, 14.904], [8.105, 0.64, 15.592], [6.734, 9.142, 18.11], [2.11, 2.61, 18.101]]}, "run_times": ["melt and quench of 2 cells with the learned potential PET-MAD, 64 runs (168 atoms): 2,114 to 5,692 s each on 4 vCPUs (AMD EPYC, Intel Xeon).", "r²SCAN relaxation, 128 runs (168 atoms): 595 to 18,327 s each on 16 vCPUs (AMD EPYC, Intel Xeon).", "HSE06 single point, 4 runs (168 atoms): 548 to 1,435 s each on 16 vCPUs (AMD EPYC, Intel Xeon)."]}